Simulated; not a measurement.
{"formula": "Sr2CaPdPt6B2", "space_group": "R-3m", "property": "orbital make-up of the electronic states", "method": {"name": "r²SCAN, with Löwdin's projections of the states", "program": "our DFT code", "known_error": "In our tests on 61 crystals, our DFT code and VASP agreed within 0.05 eV on a centre and 1 point on a share nine times in ten, but another choice of orbitals often changes a share by 10 to 60% of itself, and typically moves a centre by 0.1 eV, or by 0.3 for an early metal's d and 0.7 for a metal's p."}, "notes": ["Our DFT code projects the states on free atoms' orbitals, made orthogonal by Löwdin's method, and our own script averages over energy, so counts and shares are approximate.", "A shell's centre is the mean energy of the middle 80% of its filled states, over all its element's atoms, and its marks are the means around their 10% and 90% points. Its count includes its share of the bonds, so a formally empty shell has one too.", "Energies are from the Fermi level, and states are counted down to −12 eV, or −17 for B 2p. A shell may have gaps between its marks, so its centre is a mean and needn't be a level. Weight in a distant band can pull a mark far out, and the centre too.", "Densities of states are of both spins, and are converged to about 5%, except beside narrow peaks and in dips. Those at the Fermi level are averaged over about 0.1 eV, so beside a steep edge they take in its tail.", "The rest of the states lies in shells that aren't named, such as most elements' outer s, or in no orbital, as between the atoms. Most metals' empty p shells aren't projected on, so their neighbours' counts and shares take in part of that weight.", "The empty d shells of Sr and Ca are projected on for the shares, and not for the counts.", "The d shells of Sr and Ca are wide enough to take in part of the neighbours' states, so their weight at the Fermi level can be too high.", "These states are calculated without spin–orbit coupling, which would split Pt 5d."], "structure": {"cell": {"a": 5.545, "c": 23.193}, "sites": [["Sr", "6c", 0, 0, 0.1422], ["Ca", "3a", 0, 0, 0], ["Pd", "3b", 0, 0, 0.5], ["Pt", "18h", 0.1657, 0.8343, 0.3974], ["B", "6c", 0, 0, 0.3317]], "relaxed_in": "r²SCAN", "starting_structure": "a calculated one from the Open Quantum Materials Database"}, "values": {"filled_shells": {"Pd 4d": {"electrons_per_atom": 9.5, "centre_eV": -2.59, "lower_mark_eV": -4.1, "upper_mark_eV": -1.3}, "Pt 5d": {"electrons_per_atom": 9.0, "centre_eV": -3.7, "lower_mark_eV": -6.2, "upper_mark_eV": -1.7}, "B 2p": {"electrons_per_atom": 2.6, "centre_eV": -5.38, "lower_mark_eV": -7.6, "upper_mark_eV": -1.1}}, "states_at_the_fermi_level_per_eV_per_atom": 0.17, "mean_states_per_eV_per_atom_in_ranges_from_the_fermi_level": {"−1.5 to 0 eV": 0.42, "−0.3 to 0 eV": 0.19, "0 to 0.3 eV": 0.18, "0 to 1.5 eV": 0.32}, "shares_at_the_fermi_level_percent": {"Pt 5d": 31, "Sr 4d": 17, "B 2p": 16, "Pd 4d": 7, "Ca 3d": 3, "the rest": 27}, "states_at_the_fermi_level_per_eV_per_atom_of_its_element": {"Sr 4d": 0.18, "Ca 3d": 0.064, "Pd 4d": 0.14, "Pt 5d": 0.11, "B 2p": 0.16}}, "ground_state": {"method": "r²SCAN", "program": "our DFT code", "energy_above_hull_meV_per_atom": 0, "magnetic_order": "none"}, "notes_on_the_results": {"notes": ["Within 1.5 eV of the Fermi level the density of states, per eV and atom and averaged over about 0.1 eV, is highest (0.68) at the lower end of that range. Within 1.5 eV of the Fermi level it is lowest (0.15) at +0.05 eV."]}, "run_times": {"this_property": ["Our DFT code, r²SCAN single point with density of states, 2 runs (12 atoms, 8×8×8 k-mesh, 14×14×14 k-mesh for the density of states): 37 to 38 s each on 16 vCPUs (AMD EPYC).", "Of these, the runs added for the analysis of the shells (methods run: r²SCAN) used 9.9 vCPU-minutes.", "Of these, the runs added for the analysis of the Fermi level (methods run: r²SCAN) used 10 vCPU-minutes.", "A calculation may also rest on runs that weren't added for it."]}}